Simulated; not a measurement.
{"formula": "Zn2SiO5", "space_group": "Imm2", "property": "elastic stiffness", "method": {"name": "r²SCAN, from the stresses under strains of about 1% with the atoms relaxed, at 0 K", "program": "dft", "known_error": "In our tests of r²SCAN on semiconductors and insulators without moments, the bulk modulus was typically 6% from the measured one (167 crystals), and the shear modulus 4%, mostly too high (57)."}, "notes": ["The constants are the independent ones, in Voigt's notation, with x along a and y in the plane of a and b.", "The first three moduli are a polycrystal's, as Hill's means of Reuss's and Voigt's bounds, and they give the sound speeds and the Debye temperature. The hydrostatic bulk modulus is a single crystal's, in the limit of zero pressure. The minimum conductivity is Cahill's estimate of what vibrations alone would carry in the same solid fully disordered, at high temperature, and isn't the crystal's.", "An elastically stable crystal can still have unstable vibrations.", "The remaining notes are on the crystal's structure and ground state.", "The gap in r²SCAN is typically 20 to 30% too narrow, by our tests."], "values": {"bulk_modulus_GPa": 100, "shear_modulus_GPa": 31.8, "young_modulus_GPa": 86.3, "poisson_ratio": 0.36, "elastically_stable": true, "elastic_constants_GPa": {"C11": 140, "C12": 99.8, "C13": 64.4, "C22": 198, "C23": 64.3, "C33": 132, "C44": 18.3, "C55": 35.5, "C66": 34.0}, "density_g_per_cm3": 3.66, "hydrostatic_bulk_modulus_GPa": 97.2, "bulk_modulus_bounds_GPa": [97.2, 103], "shear_modulus_bounds_GPa": [30.0, 33.6], "universal_anisotropy_index": 0.66, "bulk_over_shear_modulus": 3.14, "young_moduli_along_x_y_z_GPa": [80.4, 123, 99.5], "linear_compressibilities_along_x_y_z_per_TPa": [3.74, 1.54, 5.01], "longitudinal_sound_speed_km_per_s": 6.24, "transverse_sound_speed_km_per_s": 2.95, "mean_sound_speed_km_per_s": 3.32, "debye_temperature_K": 414, "minimum_lattice_thermal_conductivity_W_per_m_K": 1.2}, "structure": {"cell": {"a": 7.685, "b": 11.145, "c": 5.067}, "sites": [["Zn", "8e", 0.2239, 0.1546, 0], ["Si", "4d", 0, 0.1375, 0.4896], ["O", "2a", 0, 0, 0.379], ["O", "2b", 0, 0.5, 0.3185], ["O", "4c", 0.3478, 0, 0.9862], ["O", "4d", 0, 0.1441, 0.8091], ["O", "8e", 0.1731, 0.1994, 0.3671]], "relaxed_in": "r²SCAN", "starting_structure": "a calculated one from the Alexandria database"}, "ground_state": {"method": "r²SCAN", "program": "dft", "energy_above_hull_meV_per_atom": 116, "magnetic_order": "none"}, "run_times": {"this_property": ["r²SCAN relaxation in a fixed cell for the elastic constants, 7 runs (16 atoms, 96 k-points): from 10 s (2 steps) to 21 s (6 steps) on 16 vCPUs (AMD EPYC), summing to 2.0 min."]}}